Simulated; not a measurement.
{"material": "amorphous SiO₂/largely crystalline HfO₂ with an oxide layer of 75% Al and 25% Li", "family": "dipole layers between amorphous silica and largely crystalline hafnia", "design": {"dopant": "Al", "codopant": "Li", "share": 25}, "added_cations_1e14_per_cm2": {"Al": 5.44, "Li": 1.81}, "method": "Learned potentials made this structure. NEP89 quenched the two films, and PET-MAD relaxed them, and then, with every mass set to 25 u, melted the middle of the stack at 5000 K, held it at 3200 K for 4.5 ps, cooled it to 1400 K in 9 ps and then to 100 K, and relaxed it. r²SCAN at 500 eV (PAW, Γ point, dipole correction) then relaxed it for up to 12 steps, towards 0.12 eV/Å. Atoms tagged 0 stayed where the potentials put them, and those tagged 2 moved as one body. The undoped stacks' and crystalline oxides' values were calculated beforehand in the DFT code, with the same PAW files. A threshold shift is the vacuum step of a blank, which is the same stack with a layer of HfO₂, less this stack's.", "check_against_measurements": "This method missed its check: for six elements, differences between mean shifts were 0.32 V off, where 0.25 was allowed and predicting no change gives 0.44. That supports a large change's direction, and not its size. The other quantities are unchecked. Measured with Al alone, in other stacks: +40 mV for each 10¹⁴/cm² (Suarez-Segovia et al., IEEE Electron Device Letters), and +0.12 V for 0.56 nm of its oxide (Zheng et al., IEEE Transactions on Electron Devices, 2022). No measured shift was compared for Li.", "limits": "There is no silicon channel, gate metal or fixed charge, and the layer was put at the interface by hand. The potentials have no explicit long-range electrostatics. PET-MAD's energies favour large dipoles more than r²SCAN's do, so it probably exaggerates differences between layers. The slab's free faces can set its gap. The melt's height is fixed by an assumed volume for each oxide, which the added thickness mostly repeats.", "note": "This is one small glass. Its step scatters from glass to glass by 0.6 to 1.2 V, depending on the layer, so only the mean of many is a prediction. A state's shares are as the DFT code divides it among the atoms, and another division would give other shares.", "zero_of_the_shifts": "The blank only adds HfO₂ to HfO₂, which should shift nothing, yet its vacuum step lies 0.26 ± 0.05 V from that of the stack with no layer, for an unknown cause. So the zero of these shifts is unsure by about that much, and those from the blank were mostly more negative than the measured ones.", "threshold_shift_of_all_cells_V": {"mean": -0.305, "standard_error": 0.081, "cells": 128, "mean_from_the_stack_with_no_layer": -0.041}, "r2SCAN": {"vacuum_step_hafnia_less_silica_eV": -0.816, "slab_gap_eV": 4.157, "highest_filled_state_shares": {"O": 0.95, "Si": 0.0, "Hf": 0.05, "Al": 0.0, "Li": 0.0}, "lowest_empty_state_shares": {"O": 0.55, "Si": 0.04, "Hf": 0.34, "Al": 0.05, "Li": 0.02}, "threshold_shift_V": -1.014, "largest_force_left_eV_per_angstrom": 0.088, "dopants": {"Al": {"effective_coordination_number": 3.9, "oxygen_bond_angstrom": 1.772, "share_of_its_oxygens_on_Si": 0.55, "share_of_its_oxygens_on_Hf": 0.68}, "Li": {"effective_coordination_number": 3.11, "oxygen_bond_angstrom": 2.066, "share_of_its_oxygens_on_Si": 0.0, "share_of_its_oxygens_on_Hf": 1.0}}, "Si_O_Si_bridges": 38, "oxygens_on_one_Si": 20, "O_O_bonds": 0}, "structure_from_the_learned_potentials": {"cell_angstrom": [10.5, 10.5, 28.0], "elements": "O O Si O O Si O O O O Si Si O Si O O Si Si Si O Si O O O Si Si O O O O Si Si O O O O Si O O O O O Si O Si Si O Si O O O O Si O O O O O O O O Si O Si Si Si O O Si O O O O O Hf O O O O O O Hf Hf Hf Hf O Hf Hf O O O O O O O Hf O Hf O O O O O O Hf O Hf Hf O O Hf O Hf O O O O O Hf Hf Hf O O Hf O O O Hf O O O Hf Hf O O Hf O O O O Hf Hf O O Al Li O O O O Al Al O O Al O Li O O Al O Al", "tags": "100111001101111001110010100101000110100000010100001100010110011111110101211221212111122111112222212112211222112221221111111122221112212212112222111111111111111111", "positions_angstrom": [[8.823, 2.77, 12.108], [4.109, 6.675, 7.278], [1.584, 4.051, 7.801], [9.226, 9.827, 12.246], [7.405, 5.611, 10.763], [1.204, 4.735, 11.006], [2.352, 7.379, 5.525], [8.678, 5.124, 7.418], [4.436, 1.66, 10.054], [8.73, 3.457, 9.482], [1.629, 8.667, 6.245], [8.8, 5.933, 11.47], [4.07, 8.528, 12.242], [1.698, 8.993, 9.419], [5.07, 10.049, 16.695], [1.655, 8.47, 7.872], [7.398, 9.168, 8.334], [4.137, 8.195, 10.666], [7.574, 2.258, 15.252], [10.244, 9.789, 15.258], [3.836, 0.393, 6.103], [2.869, 3.189, 7.333], [1.635, 5.877, 12.191], [0.127, 3.354, 7.637], [1.168, 5.862, 13.788], [7.943, 5.652, 6.054], [7.91, 9.407, 5.234], [0.437, 9.234, 10.356], [6.96, 10.434, 7.414], [2.702, 7.854, 10.048], [5.672, 6.67, 7.698], [6.789, 10.482, 5.793], [5.194, 10.15, 5.553], [2.377, 10.49, 9.543], [5.095, 6.795, 10.779], [5.534, 3.272, 6.459], [8.309, 8.853, 11.243], [0.074, 8.82, 5.757], [6.182, 8.06, 8.393], [6.534, 6.389, 6.366], [7.602, 4.289, 5.182], [2.514, 9.981, 5.851], [3.943, 3.288, 6.104], [4.715, 9.514, 9.87], [9.007, 8.393, 5.96], [4.076, 9.694, 15.458], [3.984, 0.674, 7.708], [2.973, 6.073, 6.272], [8.116, 2.613, 7.085], [3.692, 1.853, 5.349], [1.039, 0.886, 12.719], [1.653, 4.578, 9.435], [9.042, 3.619, 7.933], [3.614, 4.779, 5.45], [7.008, 1.477, 5.149], [3.548, 3.178, 14.138], [8.846, 6.849, 5.407], [5.389, 1.845, 12.488], [7.027, 1.845, 10.464], [8.65, 8.45, 7.558], [5.913, 5.393, 8.666], [3.934, 0.348, 9.286], [9.726, 1.186, 10.304], [8.601, 2.272, 10.59], [5.575, 2.341, 10.982], [5.894, 5.394, 10.28], [9.126, 7.463, 11.173], [5.367, 3.98, 10.842], [7.038, 2.917, 5.919], [7.891, 9.488, 9.83], [1.665, 5.462, 7.023], [3.763, 0.534, 14.617], [0.443, 5.956, 22.845], [8.362, 3.58, 14.704], [10.21, 2.832, 17.267], [8.083, 7.697, 20.836], [5.363, 0.702, 21.031], [4.105, 5.945, 19.223], [8.128, 2.445, 22.79], [1.138, 4.028, 18.219], [0.438, 2.456, 22.85], [1.248, 0.252, 16.213], [8.65, 5.963, 15.287], [5.578, 7.606, 13.072], [6.421, 8.025, 16.412], [0.436, 9.459, 22.851], [6.835, 4.197, 22.418], [8.387, 7.788, 18.712], [3.874, 4.502, 16.784], [6.418, 7.428, 18.414], [2.681, 0.644, 17.606], [7.633, 9.478, 17.28], [8.083, 4.194, 20.832], [8.127, 9.442, 22.796], [5.362, 4.202, 21.028], [1.585, 7.707, 22.422], [0.113, 0.704, 21.034], [1.688, 2.56, 13.499], [2.833, 7.713, 20.835], [0.906, 2.112, 15.542], [9.599, 6.181, 19.12], [8.083, 0.694, 20.838], [5.362, 7.705, 21.03], [9.199, 2.485, 19.049], [3.158, 4.268, 18.594], [0.111, 7.706, 21.035], [4.247, 2.452, 21.317], [6.834, 7.697, 22.421], [6.451, 1.296, 18.55], [8.577, 7.171, 16.82], [1.583, 0.707, 22.425], [8.132, 5.941, 22.791], [9.498, 2.451, 21.319], [4.047, 2.553, 19.124], [5.686, 2.45, 22.845], [2.879, 9.458, 22.795], [7.01, 8.642, 12.158], [5.113, 5.772, 13.534], [4.954, 4.663, 15.156], [8.667, 9.65, 14.219], [8.284, 0.618, 18.433], [4.373, 9.27, 19.197], [2.444, 6.163, 14.766], [4.552, 0.603, 18.412], [2.834, 4.205, 20.832], [2.884, 5.957, 22.786], [2.881, 2.46, 22.794], [9.5, 5.951, 21.319], [2.593, 9.018, 15.752], [0.026, 0.8, 17.678], [1.561, 6.674, 17.455], [9.496, 9.454, 21.322], [6.832, 0.697, 22.422], [4.325, 7.409, 16.926], [5.69, 5.95, 22.842], [4.251, 5.954, 21.313], [9.74, 4.786, 16.651], [0.112, 4.202, 21.034], [8.302, 2.034, 16.692], [9.299, 9.477, 19.247], [1.588, 4.204, 22.42], [4.246, 9.454, 21.32], [5.685, 9.45, 22.848], [2.834, 0.711, 20.838], [0.152, 0.169, 11.358], [7.38, 3.351, 19.278], [5.952, 2.702, 15.164], [7.602, 7.958, 14.635], [6.573, 5.773, 15.791], [5.09, 8.615, 14.743], [4.733, 1.879, 14.044], [2.652, 7.199, 16.227], [10.4, 6.686, 14.391], [7.673, 0.838, 14.478], [0.258, 5.65, 17.889], [8.52, 5.526, 13.047], [1.479, 0.629, 19.266], [0.458, 4.25, 13.853], [10.07, 5.024, 11.054], [4.655, 7.546, 18.709], [1.641, 3.347, 11.697], [9.262, 3.916, 13.239]]}, "structure_after_r2SCAN": {"cell_angstrom": [10.5, 10.5, 28.0], "elements": "O O Si O O Si O O O O Si Si O Si O O Si Si Si O Si O O O Si Si O O O O Si Si O O O O Si O O O O O Si O Si Si O Si O O O O Si O O O O O O O O Si O Si Si Si O O Si O O O O O Hf O O O O O O Hf Hf Hf Hf O Hf Hf O O O O O O O Hf O Hf O O O O O O Hf O Hf Hf O O Hf O Hf O O O O O Hf Hf Hf O O Hf O O O Hf O O O Hf Hf O O Hf O O O O Hf Hf O O Al Li O O O O Al Al O O Al O Li O O Al O Al", "tags": "100111001101111001110010100101000110100000010100001100010110011111110101211221212111122111112222212112211222112221221111111122221112212212112222111111111111111111", "positions_angstrom": [[8.814, 2.607, 12.039], [4.109, 6.675, 7.278], [1.584, 4.051, 7.801], [9.205, 9.797, 12.202], [7.402, 5.6, 10.718], [1.174, 4.63, 10.989], [2.352, 7.379, 5.525], [8.678, 5.124, 7.418], [4.39, 1.659, 10.037], [8.715, 3.411, 9.47], [1.629, 8.667, 6.245], [8.8, 5.866, 11.429], [4.148, 8.517, 12.225], [1.704, 8.957, 9.418], [4.846, 9.802, 16.609], [1.655, 8.47, 7.872], [7.398, 9.168, 8.334], [4.161, 8.196, 10.659], [7.394, 2.129, 15.16], [9.992, 9.599, 15.084], [3.836, 0.393, 6.103], [2.869, 3.189, 7.333], [1.58, 5.736, 12.203], [0.127, 3.354, 7.637], [1.068, 5.661, 13.783], [7.943, 5.652, 6.054], [7.91, 9.407, 5.234], [0.418, 9.151, 10.324], [6.96, 10.434, 7.414], [2.726, 7.836, 10.05], [5.672, 6.67, 7.698], [6.789, 10.482, 5.793], [5.194, 10.15, 5.553], [2.362, 10.461, 9.55], [5.11, 6.772, 10.763], [5.534, 3.272, 6.459], [8.327, 8.798, 11.219], [0.074, 8.82, 5.757], [6.182, 8.06, 8.393], [6.534, 6.389, 6.366], [7.602, 4.289, 5.182], [2.514, 9.981, 5.851], [3.943, 3.288, 6.104], [4.718, 9.516, 9.848], [9.007, 8.393, 5.96], [3.906, 9.494, 15.319], [3.984, 0.674, 7.708], [2.973, 6.073, 6.272], [8.116, 2.613, 7.085], [3.692, 1.853, 5.349], [1.058, 0.728, 12.639], [1.671, 4.545, 9.429], [9.042, 3.619, 7.933], [3.614, 4.779, 5.45], [7.008, 1.477, 5.149], [3.45, 3.01, 14.029], [8.846, 6.849, 5.407], [5.413, 1.805, 12.44], [7.0, 1.774, 10.368], [8.65, 8.45, 7.558], [5.913, 5.393, 8.666], [3.911, 0.336, 9.281], [9.712, 1.091, 10.2], [8.582, 2.166, 10.509], [5.573, 2.3, 10.935], [5.89, 5.364, 10.268], [9.134, 7.403, 11.169], [5.388, 3.94, 10.812], [7.038, 2.917, 5.919], [7.872, 9.453, 9.833], [1.665, 5.462, 7.023], [3.718, 0.35, 14.472], [0.182, 5.629, 22.743], [8.204, 3.427, 14.586], [10.018, 2.583, 17.199], [7.822, 7.37, 20.734], [5.101, 0.374, 20.929], [3.882, 5.639, 19.118], [7.866, 2.118, 22.688], [0.95, 3.812, 18.113], [0.176, 2.129, 22.748], [1.014, 0.005, 16.081], [8.473, 5.726, 15.223], [5.592, 7.441, 13.033], [6.213, 7.793, 16.331], [0.174, 9.131, 22.749], [6.574, 3.869, 22.316], [8.18, 7.47, 18.628], [3.699, 4.186, 16.722], [6.204, 7.181, 18.319], [2.448, 0.339, 17.496], [7.422, 9.257, 17.103], [7.822, 3.867, 20.73], [7.866, 9.115, 22.694], [5.101, 3.874, 20.926], [1.324, 7.38, 22.32], [-0.149, 0.377, 20.932], [1.602, 2.397, 13.449], [2.572, 7.386, 20.733], [0.748, 1.888, 15.454], [9.38, 5.871, 19.018], [7.822, 0.366, 20.736], [5.101, 7.378, 20.928], [9.007, 2.181, 18.961], [2.964, 3.947, 18.51], [-0.151, 7.379, 20.933], [3.986, 2.125, 21.215], [6.572, 7.37, 22.318], [6.236, 1.012, 18.43], [8.396, 6.936, 16.731], [1.322, 0.379, 22.323], [7.871, 5.614, 22.689], [9.237, 2.124, 21.217], [3.814, 2.226, 19.032], [5.425, 2.123, 22.743], [2.617, 9.131, 22.693], [7.068, 8.601, 12.202], [4.997, 5.637, 13.423], [4.706, 4.54, 15.065], [8.391, 9.486, 14.087], [8.068, 0.327, 18.301], [4.136, 8.959, 19.098], [2.379, 5.879, 14.753], [4.329, 0.301, 18.325], [2.572, 3.877, 20.73], [2.622, 5.629, 22.684], [2.62, 2.132, 22.691], [9.239, 5.623, 21.216], [2.417, 8.815, 15.578], [-0.225, 0.514, 17.534], [1.276, 6.539, 17.32], [9.235, 9.126, 21.22], [6.571, 0.369, 22.32], [4.106, 7.138, 16.844], [5.428, 5.623, 22.74], [3.989, 5.626, 21.211], [9.547, 4.535, 16.565], [-0.149, 3.874, 20.932], [8.105, 1.883, 16.599], [9.046, 9.174, 19.138], [1.327, 3.877, 22.318], [3.985, 9.127, 21.218], [5.424, 9.122, 22.746], [2.572, 0.383, 20.736], [0.115, 0.088, 11.302], [7.151, 3.01, 19.148], [5.795, 2.596, 15.11], [7.378, 7.725, 14.537], [6.392, 5.549, 15.708], [4.912, 8.369, 14.676], [4.666, 1.73, 13.956], [2.447, 7.022, 16.156], [10.318, 6.472, 14.408], [7.459, 0.706, 14.38], [0.067, 5.416, 17.779], [8.472, 5.394, 12.973], [1.238, 0.269, 19.153], [0.356, 4.066, 13.799], [10.049, 4.952, 10.99], [4.44, 7.242, 18.622], [1.558, 3.215, 11.646], [9.173, 3.769, 13.171]]}, "run_times": ["melt and quench of 2 cells with the learned potential PET-MAD, 64 runs (162 atoms): 2,732 to 5,122 s each on 4 vCPUs (AMD EPYC, Intel Xeon).", "r²SCAN relaxation, 128 runs (162 atoms): 128 to 1,038 s each on 16 vCPUs (AMD EPYC, Intel Xeon).", "HSE06 single point, 4 runs (162 atoms): 562 to 957 s each on 16 vCPUs (AMD EPYC, Intel Xeon)."]}